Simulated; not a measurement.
{"formula": "YCu4Si3", "space_group": "P4/mmm", "property": "plasma frequency and Fermi velocity", "method": {"name": "r²SCAN", "program": "The DFT code and BoltzTraP2 26.3.1", "known_error": "In our tests on 28 metals, its plasma frequencies missed the measured ones by 13% in the median and were mostly too high, most of all in the magnets Fe and FeSn, at 1.7 and 2.6 times the measured."}, "notes": ["BoltzTraP2 interpolated the bands from 175 irreducible k-points. The sums over the Fermi surface are at 300 K, without spin–orbit coupling. The plasma frequency is Drude's, unscreened. All electrons are taken to have one mean free path λ, which isn't calculated. Correlations that make electrons heavier are left out."], "values": {"plasma_frequency_eV": 6.05, "rms_fermi_velocity_1e5_m_per_s": 8.37, "resistivity_times_mean_free_path_1e-16_ohm_m2": 11.9, "lowest_plasma_frequency_eV": 5.27, "highest_plasma_frequency_eV": 6.4, "resistivity_times_mean_free_path_along_best_axis_1e-16_ohm_m2": 10.8, "resistivity_times_mean_free_path_along_worst_axis_1e-16_ohm_m2": 14.6}, "structure": {"cell": {"a": 3.977, "c": 7.522}, "sites": [["Y", "1a", 0, 0, 0], ["Cu", "4i", 0, 0.5, 0.3252], ["Si", "1b", 0, 0, 0.5], ["Si", "2h", 0.5, 0.5, 0.1542]], "relaxed_in": "r²SCAN", "starting_structure": "a calculated one from the Alexandria database"}, "ground_state": {"method": "r²SCAN", "program": "dft", "energy_above_hull_meV_per_atom": 38, "magnetic_order": "none"}, "notes_on_the_results": {"notes": ["The plasma frequency is 6.40 eV in the ab plane and 5.27 along c, with a root mean square of 6.05. On their own k-mesh, these sums have 0.30 states per eV and atom at the Fermi level.", "The resistivity times λ is 10.8 × 10⁻¹⁶ Ω m² in the ab plane and 14.6 along c, with a harmonic mean of 11.9."]}, "run_times": {"this_property": ["r²SCAN single point with band energies, 2 runs (8 atoms, 384 k-points): 9 s (bands at 175 k-points) and 15 s (bands at 72 k-points) on 4 vCPUs (AMD EPYC).", "r²SCAN single point with band energies (8 atoms, 384 k-points, bands at 320 k-points): 9 s on 16 vCPUs (AMD EPYC).", "BoltzTraP2, band interpolation and Boltzmann transport, 2 runs (8 atoms, 4 bands): 10 s (175 irreducible k-points) and 11 s (72 irreducible k-points) on 4 vCPUs (AMD EPYC).", "Together these used 5.4 vCPU-minutes."]}}